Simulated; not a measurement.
{"formula": "ZnSnO3", "space_group": "R-3", "property": "Raman spectrum", "method": {"name": "harmonic modes at Γ, from force constants, Born charges and Raman tensors by perturbation theory in r²SCAN, with Placzek's formula for a powder's areas at 532 nm and 300 K, off resonance", "program": "The DFT code, with our own scripts for the modes, their symmetries and their areas", "known_error": "In our tests on 40 insulators, half of 110 measured Raman lines were met within 1.4%, and nine in ten within 7%; the line of largest area was the one that is measured strongest in 8 of 10 crystals (whose spectra we took from memory), and no efficiency was set against a measured one."}, "notes": ["Strongest means of largest area. Widths aren't calculated, and a narrow line may stand taller.", "Only a few kinds of bond are examined in naming a mode's motion, so it may also stretch others.", "The values leave out spin–orbit coupling.", "The remaining notes are on the crystal's structure and ground state.", "A real form can lie above another if it is made at high pressure or temperature. DFT can also misrank two forms, as r²SCAN puts rutile above anatase, and hcp Co above bcc.", "The gap of an oxide of Zn, Cd, In or tetravalent Sn in r²SCAN is often half the real one."], "caution": "Some of these results are doubtful; see the notes after them.", "structure": {"cell": {"a": 5.3, "c": 14.058}, "sites": [["Zn", "6c", 0, 0, 0.1351], ["Sn", "6c", 0, 0, 0.3503], ["O", "18f", 0.0074, 0.3061, 0.2519]], "relaxed_in": "r²SCAN", "starting_structure": "a calculated one from the Materials Project"}, "values": {"lines_allowed_by_symmetry": 10, "strongest_line_cm-1": 633, "strongest_line_percent_of_area": 67, "strongest_line_efficiency_1e-9_per_cm_per_sr": 350, "total_efficiency_1e-9_per_cm_per_sr": 510, "lines": [{"frequency_cm-1": 118, "symmetry": "Ag", "area_percent_of_strongest": 13, "kinetic_energy_and_motion": "Zn 68%, Sn 30%"}, {"frequency_cm-1": 168, "symmetry": "Eg", "area_percent_of_strongest": 4, "kinetic_energy_and_motion": "Zn 85%"}, {"frequency_cm-1": 171, "symmetry": "Ag", "area_percent_of_strongest": 8, "kinetic_energy_and_motion": "Sn 66%, Zn 32%"}, {"frequency_cm-1": 237, "symmetry": "Eg", "area_percent_of_strongest": 5, "kinetic_energy_and_motion": "Sn 51%, O 47%"}, {"frequency_cm-1": 292, "symmetry": "Eg", "area_percent_of_strongest": 4, "kinetic_energy_and_motion": "O 47%, Sn 40%"}, {"frequency_cm-1": 389, "symmetry": "Ag", "area_percent_of_strongest": 1, "kinetic_energy_and_motion": "O 100%; stretches Zn–O"}, {"frequency_cm-1": 426, "symmetry": "Eg", "area_percent_of_strongest": 6, "kinetic_energy_and_motion": "O 98%; stretches Sn–O"}, {"frequency_cm-1": 542, "symmetry": "Ag", "area_percent_of_strongest": 4, "kinetic_energy_and_motion": "O 96%; stretches Sn–O"}, {"frequency_cm-1": 620, "symmetry": "Eg", "area_percent_of_strongest": 4, "kinetic_energy_and_motion": "O 97%; stretches Sn–O and Zn–O"}, {"frequency_cm-1": 633, "symmetry": "Ag", "area_percent_of_strongest": 100, "kinetic_energy_and_motion": "O 100%; stretches Sn–O and Zn–O"}], "optical_modes_by_where_symmetry_allows_them": {"Raman": "5Ag + 5Eg", "infrared": "4Au + 4Eu"}, "mean_electronic_permittivity": 4.25}, "ground_state": {"method": "r²SCAN", "program": "dft", "energy_above_hull_meV_per_atom": 55, "magnetic_order": "none"}, "notes_on_the_results": {"notes": ["In the vibration at 633 cm⁻¹, with the largest move of an atom taken as 0.1 Å, the first-order changes of length include +0.05 to +0.08 Å for Zn–O (2.03 to 2.29 Å long, and changing most at 2.03) and −0.08 to −0.05 Å for Sn–O (2.04 to 2.12 Å long, and changing most at 2.04).", "With a least direct gap of only 2.27 eV in r²SCAN, the Raman strengths are rough, and in our test a gap of 1.2 eV gave ZnO the wrong strongest line. They grow fast as a gap narrows, so any error in the gap shows in them, and a laser of 2.33 eV that is near the real gap, or above it, gives other strengths, by resonance.", "A separate calculation of its harmonic spectrum, by frozen waves, found no imaginary mode at its own wavevectors.", "The remaining notes are on the crystal's structure and ground state.", "Another structure of this formula, one from the Materials Project in space group R3c, lies 23 meV per atom below the crystal."]}, "run_times": {"this_property": ["r²SCAN DFPT Γ-point phonons, permittivity and Born charges with their ground state (10 atoms, 5×5×5 k-mesh, further k-points of its own for the field's response): 19 s on 16 vCPUs (AMD EPYC).", "r²SCAN DFPT Raman tensors and χ⁽²⁾ with their ground state (10 atoms, 5×5×5 k-mesh, further k-points of its own for the field's response): 94 s on 16 vCPUs (AMD EPYC).", "Together these used 30 vCPU-minutes."]}}